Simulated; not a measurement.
{"formula": "ErPtIn", "space_group": "P-62m", "property": "Bader charges", "method": {"name": "r²SCAN, with Bader's analysis of the density", "program": "our DFT code", "known_error": "In our tests on ten compounds of lanthanides with 4f in the core, our DFT code's charge on the lanthanide was 0.03 to 0.08 e higher than VASP's, and no other element's differed by more."}, "notes": ["Sites are numbered by element in the order of the structure's list, and are given only where an element's atoms differ by 0.05 e or more.", "A Bader charge is not an oxidation state: in a salt it's usually smaller, and in an alloy it also counts how the atoms share the space.", "Our own script averages the atoms' charges, and gives any maximum of the density on a bond between two like atoms of a non-metal or metalloid to those atoms.", "Electrons between the atoms, as in an electride, count as an atom's unless the density has a maximum there.", "The values leave out spin–orbit coupling.", "The remaining notes are on the crystal's structure and ground state.", "Er is calculated as trivalent, with its 4f electrons held in the core, so their moment and levels are left out. Its PAW file is pslibrary's, regenerated with an added f projector that was set by agreement with VASP.", "The ground state's values with spin–orbit coupling are our DFT code's without it, plus the changes that VASP finds in r²SCAN, since our DFT code can't add it with our PAW files that hold 4f electrons in the core."], "caution": "The crystal's structure or ground state is in some doubt; see the notes after the results.", "values": {"mean_charges_e": {"Er": 1.66, "Pt": -1.78, "In": 0.12}, "charges_of_unlike_sites_e": {"Pt1": -1.6, "Pt2": -1.87}, "mean_basin_volumes_Å3": {"Er": 15.7, "Pt": 27.0, "In": 20.7}}, "structure": {"cell": {"a": 7.597, "c": 3.804}, "sites": [["Er", "3f", 0.4054, 0, 0], ["Pt", "1a", 0, 0, 0], ["Pt", "2d", "1/3", "2/3", 0.5], ["In", "3g", 0.7382, 0, 0.5]], "relaxed_in": "r²SCAN", "starting_structure": "a measured one from the Crystallography Open Database"}, "ground_state": {"method": "r²SCAN", "program": "our DFT code", "energy_above_hull_meV_per_atom": 0, "magnetic_order_without_4f_moments": "none"}, "notes_on_the_results": {"notes": ["The remaining notes are on the crystal's structure and ground state.", "Learned potentials relaxed some other structures of this formula and put them higher, and DFT didn't calculate them, so one may still be lower."]}, "run_times": {"this_property": ["Our DFT code, r²SCAN single point with Bader charges (9 atoms, 637 k-points): 32 s on 4 vCPUs (AMD EPYC)."]}}